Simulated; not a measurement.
{"formula": "Ba5ZnGa2", "space_group": "I4/mcm", "property": "relaxed structure and formation energy", "method": {"name": "r²SCAN", "program": "dft", "known_error": "On alloys and other crystals with few anions or none in our tests, it missed measured formation enthalpies by 0.05 eV per atom and volumes by 1.5% on average. Its competing phases and elements may have used any of our builds. Put on one zero, their energies agreed within 0.13 meV per atom in nine of ten, but about one magnetic run in fifty ended in another state."}, "notes": ["A learned potential took the relaxation's first steps, and DFT finished it. No distortion of lower symmetry was looked for, except any that an order of spins or orbitals brings, so the crystal may be unstable against one.", "The hull is built from a list of measured and predicted phases of these elements, in the same method. Most of those were relaxed by a learned potential and then loosely by DFT, which in a few left the potential's cell as it was.", "The states at the Fermi level are averaged over about 0.1 eV.", "A label such as Ba1 counts that element's sites, in the structure's order.", "The formation energy is relative to bcc Ba, hcp Zn and α-Ga.", "Our list of phases has no other structure of this formula, so none was compared.", "r²SCAN can give a metal moments that are too large, or that the real one lacks, and can choose the wrong order."], "values": {"formation_energy_eV_per_atom": -0.276, "energy_above_hull_meV_per_atom": 31, "cohesive_energy_eV_per_atom": 2.44, "band_gap_eV": 0.0, "states_at_fermi_level_per_eV_per_atom": 0.62, "unenhanced_sommerfeld_coefficient_mJ_per_K2_per_mol_of_atoms": 1.46, "density_g_per_cm3": 4.47, "volume_Å3_per_atom": 41.38, "magnetic_order": "ferromagnetic", "kind_of_order_is_decided_in_this_method": true, "net_moment_μB_per_formula_unit": 0.16, "dimensions_of_bonding": 3, "is_polar": false, "nearest_neighbours_Å": {"Ga–Ga": 2.47, "Ba–Ga": 3.57, "Ba–Zn": 3.7}, "neighbours": {"Ba1": "4 Ga at 3.57 Å and 8 Ba at 4.06 Å", "Ba2": "3 Ga (2 at 3.57 and 1 at 3.68 Å), 2 Zn at 3.70 Å and 8 Ba at 4.06 to 4.51 Å", "Zn": "8 Ba at 3.70 Å", "Ga": "1 Ga at 2.47 Å and 8 Ba (6 at 3.57 and 2 at 3.68 Å)"}, "lowest_mixture_of_other_formulas": [{"formula": "Ba8Ga7", "space_group": "P2_13", "share_of_atoms": 0.536, "formation_energy_eV_per_atom": -0.468, "structure_is_from": "the Materials Project"}, {"formula": "Ba2Zn", "space_group": "I4/mmm", "share_of_atoms": 0.375, "formation_energy_eV_per_atom": -0.149, "structure_is_from": "the Materials Project"}, {"formula": "Ba", "share_of_atoms": 0.089}], "energy_above_that_mixture_meV_per_atom": 31}, "structure": {"cell": {"a": 8.679, "c": 17.578}, "sites": [["Ba", "4c", 0, 0, 0], ["Ba", "16l", 0.1798, 0.6798, 0.1431], ["Zn", "4a", 0, 0, 0.25], ["Ga", "8h", 0.3992, 0.8992, 0]], "relaxed_in": "r²SCAN", "before_relaxation": {"source": "a calculated one from the Alexandria database", "space_group": "I4/mcm", "cell": {"a": 8.634, "c": 17.903}, "sites": [["Ba", "4c", 0, 0, 0], ["Ba", "16l", 0.1736, 0.6736, 0.1432], ["Zn", "4a", 0, 0, 0.25], ["Ga", "8h", 0.3943, 0.8943, 0]]}}, "run_times": {"relaxation_and_ground_state": ["The learned potential PET-MAD, first guess at the structure, which DFT may not use (16 atoms): 14 s on 4 vCPUs (Intel Xeon).", "r²SCAN single point, 2 runs (16 atoms): 18 s (75 k-points, light settings) and 38 s (16 k-points, spin-polarised) on 4 vCPUs (Intel Xeon).", "r²SCAN single point, 10 runs (spin-polarised, light settings): from 11 s (16 atoms, 64 k-points) to 82 s (32 atoms, 32 k-points) on 16 vCPUs, summing to 5.3 min.", "r²SCAN relaxation, 6 runs (spin-polarised): from 22 s (16 atoms, 128 k-points, 2 steps) to 2.5 min (64 atoms, 32 k-points, 4 steps) on 16 vCPUs, summing to 6.7 min.", "r²SCAN single point with band energies (16 atoms, 128 k-points, bands at 61 k-points, spin-polarised): 46 s on 16 vCPUs (AMD EPYC).", "Together these used 3.5 vCPU-hours."]}}